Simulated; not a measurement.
{"formula": "CsH5P2O6", "space_group": "C2/c", "property": "refractive index and optical absorption", "method": {"name": "r²SCAN by independent particles, moved to HSE06's gap, without excitons, local fields, phonons or spin–orbit coupling", "program": "dft", "known_error": "In our tests on 54 crystals with direct gaps over 1.2 eV, it missed the refractive index measured below the gap by 3% on average, while Abbe numbers were about a quarter too high, and absorption near the edge was often only half the measured."}, "notes": ["The onsets share the error of HSE06's gap. In our tests on 19 crystals other than halides to which it gave over 6 eV, HSE06 missed the measured gap, mostly an edge of absorption, by 0.65 eV on average, and was usually too narrow.", "Coordinates of k are in the reciprocal axes of the conventional cell.", "The remaining notes are on the crystal's structure and ground state.", "The gap in r²SCAN is typically 20 to 30% too narrow, by our tests."], "values": {"refractive_index_at_long_wavelengths": 1.53, "electronic_permittivity": 2.33, "refractive_index_at_589_nm": 1.54, "refractive_index_at_589_nm_by_polarisation": {"along b": 1.52, "at 41° from a": 1.53, "at 12° from c": 1.56}, "birefringence_at_long_wavelengths": 0.035, "birefringence_at_589_nm": 0.036, "abbe_number": 73, "onset_of_direct_absorption_at_1_per_μm_eV": 8.38, "onset_above_band_gap_eV": 0.16, "onset_of_direct_absorption_at_10_per_μm_eV": 8.7, "direct_absorption_at_589_nm_per_μm": 0, "efficiency_of_an_ideal_solar_cell_0.5_μm_thick_by_direct_absorption_percent": 0.0}, "structure": {"cell": {"a": 10.235, "b": 12.148, "c": 6.894, "beta": 119.06}, "sites": [["Cs", "4e", 0, 0.182, 0.25], ["H", "4e", 0, 0.9011, 0.25], ["H", "8f", 0.1396, 0.3449, 0.8696], ["H", "8f", 0.1879, 0.4325, 0.404], ["P", "8f", 0.2329, 0.4049, 0.0609], ["O", "8f", 0.1129, 0.0984, 0.9245], ["O", "8f", 0.1712, 0.4742, 0.518], ["O", "8f", 0.225, 0.3587, 0.2572]], "relaxed_in": "r²SCAN", "starting_structure": "a calculated one from the Materials Cloud three-dimensional crystals database, as copied in the data set Massive Atomic Diversity"}, "ground_state": {"method": "r²SCAN", "program": "dft", "energy_above_hull_meV_per_atom": 19, "magnetic_order": "none"}, "notes_on_the_results": {"notes": ["Every transition is moved up by 1.07 eV, which makes the least direct gap 8.22 eV, as in HSE06. That is also its band gap, to within 0.02 eV.", "The transition across r²SCAN's least direct gap, at a point near k = (0, 0.38, 0), is weak: its Kane energy 2|p|²/m is 0.08 eV, as a mean over polarisations. The first transition at that point whose mean Kane energy is 1 eV or more lies 0.78 eV higher.", "Some polarisation reaches 1 per μm at 8.34 eV, and at 8.46 eV all of them do, a spread of 0.11 eV. The first polarisation lies nearly perpendicular to the bc plane and the last at 10° from c, 73° apart.", "Up to 15 eV, the mean ε₂, smoothed, has peaks of 2.4 at 10.3 eV, 2.4 at 12.7 eV and 2.6 at 14.3 eV."]}, "run_times": {"this_property": ["HSE06 single point with band energies (28 atoms, 18 k-points, bands at 5 k-points): 28 s on 16 vCPUs (AMD EPYC).", "r²SCAN single point with independent-particle optics (28 atoms, 48 k-points, 93 empty bands): 10 min on 4 vCPUs (AMD EPYC).", "r²SCAN single point with independent-particle optics (28 atoms, 48 k-points, 1 k-point for the optics, 61 empty bands): 15 s on 16 vCPUs (AMD EPYC).", "Together these used 51 vCPU-minutes."]}}